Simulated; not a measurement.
{"formula": "Rb3CuBr5", "space_group": "Ibam", "property": "relaxed structure and formation energy", "method": {"name": "r²SCAN+rVV10", "program": "dft"}, "notes": ["A learned potential took the relaxation's first steps, and DFT finished it. No distortion of lower symmetry was looked for, except any that an order of spins or orbitals brings, so the crystal may be unstable against one.", "The hull is built from a list of measured and predicted phases of these elements, in the same method. Most of those were relaxed by a learned potential and then loosely by DFT, which in a few left the potential's cell as it was.", "In our tests the cohesive energies of 22 transition metals missed by 0.4 eV per atom on average, and a compound carries its elements' errors in proportion.", "A label such as Rb1 counts that element's sites, in the structure's order.", "The formation energy is relative to bcc Rb, fcc Cu and solid Br₂.", "Without a U, the gap in r²SCAN+rVV10 of a compound with moments on an open d shell can be several times too narrow.", "r²SCAN+rVV10 can choose the wrong magnetic order, or give one to a crystal that really has none."], "caution": "Some of these results are doubtful; see the notes after them.", "values": {"formation_energy_eV_per_atom": -1.462, "energy_above_hull_meV_per_atom": 15, "cohesive_energy_eV_per_atom": 3.02, "band_gap_eV": 0.37, "gap_is_direct": false, "least_direct_gap_eV": 0.4, "density_g_per_cm3": 3.94, "volume_Å3_per_atom": 33.67, "magnetic_order": "ferromagnetic", "kind_of_order_is_decided_in_this_method": false, "net_moment_μB_per_formula_unit": 1.0, "dimensions_of_bonding": 3, "is_polar": false, "nearest_neighbours_Å": {"Cu–Br": 2.37, "Rb–Br": 3.32}, "neighbours": {"Rb1": "10 Br (4 at 3.66, 2 at 3.74 and 4 at 3.86 Å)", "Rb2": "8 Br at 3.32 to 3.66 Å", "Cu": "4 Br at 2.37 Å [CuBr₄ tetrahedron, angles 103 to 121°]", "Br1": "6 Rb (2 at 3.32, 2 at 3.46 and 2 at 3.74 Å)", "Br2": "1 Cu at 2.37 Å and 5 Rb at 3.38 to 3.86 Å"}, "lowest_mixture_of_other_formulas": [{"formula": "RbCuBr3", "space_group": "I4/mcm", "share_of_atoms": 0.556, "formation_energy_eV_per_atom": -1.071, "structure_is_from": "OQMD"}, {"formula": "RbBr", "space_group": "Pm-3m", "share_of_atoms": 0.444, "formation_energy_eV_per_atom": -1.985, "structure_is_from": "the Materials Project"}], "energy_above_that_mixture_meV_per_atom": 15}, "structure": {"cell": {"a": 8.845, "b": 9.152, "c": 14.975}, "sites": [["Rb", "4a", 0, 0, 0.25], ["Rb", "8j", 0.1608, 0.3444, 0], ["Cu", "4b", 0.5, 0, 0.25], ["Br", "4c", 0, 0, 0], ["Br", "16k", 0.1316, 0.3428, 0.3491]], "relaxed_in": "r²SCAN+rVV10", "before_relaxation": {"source": "a calculated one from the Alexandria database", "space_group": "I4/mcm", "cell": {"a": 9.362, "c": 15.213}, "sites": [["Rb", "4a", 0, 0, 0.25], ["Rb", "8h", 0.1613, 0.6613, 0], ["Cu", "4b", 0, 0.5, 0.25], ["Br", "4c", 0, 0, 0], ["Br", "16l", 0.141, 0.641, 0.35]]}}, "notes_on_the_results": {"notes": ["The lowest orders that were compared lie within 1 meV per magnetic atom of each other, so in this method the crystal would order only below about 10 K, if at all, unless other pairs of spins couple more strongly.", "The crystal's relaxation began in space group I4/mcm with 18 atoms in the primitive cell, and didn't keep that symmetry.", "The RbBr in the mixture lies 3 meV per atom below its usual form, which is in space group Fm-3m (COD 9009737).", "Another structure of this formula, one from Alexandria in space group I4/mcm, lies 6 meV per atom above the crystal.", "The magnetic order is undecided, since the lowest states are too close to rank with confidence.", "The gap depends on the order: in r²SCAN+rVV10 and on the same k-points, another state, with opposed spins and no net moment, has a gap that is 0.07 eV wider.", "The starting structure's symmetry leaves electrons in a partly filled degenerate level, so strains that split it were tried too, and led to this state.", "The band gap is indirect, from Γ to a point near k = (0.51, 0, 0). Both edges of the gap belong to the minority spin. The least direct gap within one spin lies at a point near k = (0.42, 0, 0). Here k is in the reciprocal axes of the conventional cell."], "on_the_method": {"known_error": "On compounds with a large volume per atom in our tests, it missed measured formation enthalpies by 0.06 eV per atom and volumes by 1.7% on average. Its competing phases and elements may have used any of our builds. Put on one zero, their energies agreed within 0.13 meV per atom in nine of ten, but about one magnetic run in fifty ended in another state."}}, "run_times": {"relaxation_and_ground_state": ["The learned potential PET-MAD, first guess at the structure, which DFT may not use (18 atoms): 13 s on 4 vCPUs (AMD EPYC).", "r²SCAN+rVV10 single point, 2 runs (18 atoms, spin-polarised): 76 s (32 k-points, light settings) and 2.3 min (16 k-points) on 4 vCPUs (Intel Xeon).", "r²SCAN+rVV10 single point, 6 runs (spin-polarised): from 14 s (18 atoms, 4×4×4 k-mesh, light settings) to 64 s (18 atoms, 75 k-points, light settings) on 16 vCPUs, summing to 3.5 min.", "r²SCAN+rVV10 relaxation (18 atoms, 75 k-points, spin-polarised, 7 steps): 3.4 min on 16 vCPUs (Intel Xeon).", "r²SCAN+rVV10 single point (18 atoms, 75 k-points, light settings): 25 s on 4 vCPUs (Intel Xeon).", "r²SCAN+rVV10 single point, 14 runs (spin-polarised): from 8 s (18 atoms, 32 k-points, light settings) to 94 s (36 atoms, 64 k-points) on 16 vCPUs, summing to 7.4 min.", "r²SCAN+rVV10 relaxation, 3 runs (spin-polarised): from 33 s (18 atoms, 32 k-points, 8 steps) to 48 s (36 atoms, 16 k-points, 4 steps) on 16 vCPUs, summing to 2.0 min.", "r²SCAN+rVV10 single point with band energies, 3 runs (18 atoms, 72 k-points, spin-polarised): from 18 s (bands at 13 k-points) to 79 s (bands at 25 k-points) on 16 vCPUs (Intel Xeon), summing to 2.2 min.", "Together these used 5.2 vCPU-hours."]}}